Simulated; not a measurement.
{"material": "amorphous B₄₅N₄₀H₁₀C₅ at 2.497 g/cm³", "nominal_atomic_percent": {"B": 45.0, "C": 5.0, "H": 10.0, "N": 40.0}, "how_its_cells_were_made": "Learned potentials (NEPs) cooled 6 melts of about 108 atoms (starting temperature 3800 to 4000 K) at 8.3 to 35 K/ps, at the stated density. Of several coolings of each, the amorphous one of lowest energy was annealed by the learned potential PET-MAD. The amorphous ones were 6 from NEP89. VASP, in r²SCAN+rVV10 without spin, then relaxed each glass's atoms at 0 K. Springs hindered gas molecules from forming while it was hot. The density is an input. So fast a quench leaves far more dangling bonds than a real film has, and the composition may really crystallise or unmix.", "cell": "Number 2 of 6. One cell's values scatter about the glass's.", "atoms_in_the_cell": {"B": 49, "C": 6, "H": 10, "N": 43}, "structure": {"method": "A learned potential's quench, last relaxed in r²SCAN+rVV10 by our DFT code.", "cubic_cell_side_angstrom": 9.312, "positions_angstrom": {"B": [[4.0, 5.73, 6.49], [5.24, 0.48, 9.15], [9.3, 3.74, 0.82], [7.75, 7.15, 9.04], [0.41, 6.43, 4.01], [4.06, 8.11, 0.68], [6.33, 8.54, 4.38], [0.01, 0.73, 6.12], [8.93, 5.3, 2.57], [7.06, 7.36, 2.08], [3.64, 3.76, 6.82], [4.46, 7.76, 5.54], [2.64, 6.63, 3.46], [4.45, 1.85, 3.89], [3.63, 1.13, 1.67], [3.59, 8.81, 4.14], [2.39, 0.32, 8.8], [7.52, 5.48, 4.74], [8.52, 1.88, 2.4], [7.02, 4.84, 1.26], [5.79, 3.8, 6.88], [0.84, 8.17, 7.58], [2.82, 0.56, 5.68], [8.86, 7.41, 5.65], [6.05, 1.62, 1.99], [2.08, 7.01, 5.89], [7.48, 0.19, 0.86], [5.36, 7.47, 7.99], [5.33, 4.02, 5.26], [9.27, 3.51, 4.45], [1.62, 3.32, 2.57], [4.88, 4.09, 9.26], [5.83, 5.23, 3.08], [0.15, 2.03, 8.35], [6.3, 0.08, 6.82], [8.89, 8.34, 4.13], [6.84, 2.53, 4.2], [3.0, 7.27, 8.14], [1.5, 8.63, 2.6], [2.38, 4.52, 4.65], [3.72, 7.4, 2.09], [0.46, 7.16, 1.16], [0.56, 0.43, 0.76], [7.32, 3.39, 8.72], [1.64, 2.62, 5.93], [7.92, 2.62, 6.48], [0.88, 1.2, 4.05], [6.65, 6.61, 6.68], [3.7, 4.61, 2.34]], "C": [[2.74, 6.17, 7.13], [3.42, 1.41, 6.89], [2.41, 4.34, 0.38], [8.41, 8.98, 5.51], [0.43, 2.48, 3.23], [6.95, 9.17, 5.58]], "H": [[0.15, 5.95, 8.63], [2.2, 5.43, 0.32], [2.32, 3.93, 8.69], [9.22, 8.83, 7.93], [7.53, 9.16, 2.94], [4.49, 1.54, 6.73], [2.51, 1.27, 2.03], [5.06, 4.3, 2.68], [1.97, 5.42, 7.31], [3.39, 1.03, 7.91]], "N": [[6.26, 0.96, 0.71], [5.58, 9.12, 7.93], [3.81, 0.35, 0.41], [6.95, 3.17, 7.37], [4.24, 7.26, 8.9], [1.3, 1.2, 5.51], [9.07, 6.67, 9.24], [6.75, 6.87, 8.06], [0.77, 7.39, 6.44], [2.13, 8.38, 8.21], [7.14, 2.02, 2.86], [7.71, 6.42, 5.77], [7.36, 8.21, 3.3], [8.36, 4.49, 1.57], [2.78, 8.09, 3.05], [6.33, 4.05, 0.3], [1.23, 1.21, 9.08], [1.88, 6.13, 4.56], [7.97, 2.91, 5.07], [1.09, 8.45, 1.23], [3.07, 8.26, 5.59], [6.18, 5.02, 4.39], [0.46, 6.41, 2.39], [4.68, 4.0, 7.81], [4.97, 8.14, 4.28], [6.5, 6.0, 2.06], [3.47, 0.94, 4.38], [8.78, 5.16, 4.01], [0.65, 9.18, 3.56], [5.44, 2.66, 4.58], [8.88, 1.71, 7.1], [4.7, 1.6, 2.45], [1.4, 3.7, 1.21], [2.75, 3.92, 3.27], [8.63, 0.89, 1.33], [2.74, 2.67, 6.82], [3.8, 4.57, 5.55], [7.36, 8.03, 0.85], [3.57, 6.08, 2.56], [1.18, 3.77, 5.31], [3.77, 4.17, 0.89], [8.74, 3.11, 9.01], [5.1, 6.8, 6.51]]}}, "density": {"method": "It's an input.", "g_per_cm3": 2.5}, "pressure": {"method": "The static pressure at that density, in r²SCAN+rVV10 by our DFT code.", "known_error": "It was within 1.5 GPa of VASP's in 19 films. It depends on the quench, and isn't a prediction of a deposited film's stress.", "gpa": 6.1}, "thermal_conductivity": {"method": "Calculated by the harmonic theory of Allen and Feldman, in r²SCAN+rVV10 without spin, by our plane-wave PAW DFT code. That relaxed the cell's atoms again at its volume, to 0.003 eV/Å, and found its force constants by perturbation theory, at 500 eV and the k-point (¼, ¼, ¼). They were interpolated to 4×4×4 wavevectors, with the long-ranged forces of the Born charges. A mode's diffusivity sums its couplings to the others by the heat flux, and we gave that sum's delta function a Gaussian's standard deviation of 2.3 meV, which is four spacings of the lower half of the modes. The modes have Bose–Einstein statistics, and the structure is frozen at every temperature. Anharmonicity, the long free paths of sound waves, any electrons' heat and a film's interfaces are left out.", "known_error": "It failed its check, and can read far too low. For 17 films of silicon nitride, silicon and carbon at room temperature, it gave a median 0.7 of the measured value, and 0.4 to 1.0 for eight in ten. It told them apart no better than one constant does. Hydrogenated silicon came out at a third of the measured value, and a bulk diamond-like carbon at under a tenth. Three carbon films read 0.8 to 1.5 at room temperature, and 0.4 to 0.9 at 100 K.", "cautions": ["Some of these results are doubtful; see the notes after them."], "at_300_k_w_per_m_k": 1.59, "along_x_y_and_z_at_300_k_w_per_m_k": [1.69, 1.19, 1.87], "by_temperature_w_per_m_k": {"100 K": 0.427, "150 K": 0.755, "200 K": 1.07, "250 K": 1.35, "300 K": 1.59, "400 K": 1.95, "500 K": 2.19, "600 K": 2.36}, "notes_on_the_results": {"cautions": ["In this cell, halving or doubling the Gaussian changes the value at 100 K by 17%."]}}, "dielectric_response": {"method": "Perturbation theory in r²SCAN+rVV10 by our DFT code, on a shifted 2×2×2 mesh, with the ions' part from the harmonic modes at Γ. One soft mode can dominate that part in a cell.", "known_error": "These weren't checked against measurements, and defect levels in a quenched cell's gap can inflate them. In 16 cells the electronic constant was a median 7% above that of a method in VASP, and the static one 11%.", "electronic_dielectric_constant": 4.94, "static_dielectric_constant": 8.0, "mean_born_charges_e": {"B": 2.04, "C": -0.89, "H": -0.11, "N": -2.17}}, "run_times": ["r²SCAN+rVV10 relaxation, perturbation theory with a field and Allen–Feldman sums in our DFT code (108 atoms): 506 s on 16 vCPUs (AMD EPYC)."]}